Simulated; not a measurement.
{"formula": "CeIr2B2C", "space_group": "I4/mmm", "property": "relaxed structure and formation energy", "method": {"name": "r²SCAN", "program": "dft", "known_error": "On alloys and other crystals with few anions or none in our tests, it missed measured formation enthalpies by 0.05 eV per atom and volumes by 1.5% on average."}, "notes": ["A learned potential took the relaxation's first steps, and DFT finished it. No distortion of lower symmetry was looked for, except any that an order of spins or orbitals brings, so the crystal may be unstable against one.", "The values with spin–orbit coupling rest on a further run, with no atom moved and the spins started along c. All the others leave it out.", "The hull is built from a list of measured and predicted phases of these elements, in the same method. Most of those were relaxed by a learned potential and then loosely by DFT, which in a few left the potential's cell as it was.", "In our tests the cohesive energies of 22 transition metals missed by 0.4 eV per atom on average, and a compound carries its elements' errors in proportion.", "The states at the Fermi level are averaged over about 0.1 eV.", "Our list of phases has no other structure of this formula, so none was compared.", "r²SCAN leaves the 4f electron of trivalent Ce at the Fermi level, which can make an insulator a metal. A partly filled 4f shell has several states in r²SCAN, and a calculation can end in one that is up to 0.1 eV per atom above the lowest.", "The moment on Ce is the spin alone, without the orbital moment, which opposes the spin and is usually larger."], "caution": "Some of these results are doubtful; see the notes after them.", "structure": {"cell": {"a": 3.843, "c": 10.332}, "sites": [["Ce", "2a", 0, 0, 0], ["Ir", "4d", 0, 0.5, 0.25], ["B", "4e", 0, 0, 0.3532], ["C", "2b", 0, 0, 0.5]], "relaxed_in": "r²SCAN", "before_relaxation": {"source": "a measured one from the Crystallography Open Database", "space_group": "I4/mmm", "cell": {"a": 3.849, "c": 10.357}, "sites": [["Ce", "2a", 0, 0, 0], ["Ir", "4d", 0, 0.5, 0.25], ["B", "4e", 0, 0, 0.355], ["C", "2b", 0, 0, 0.5]]}}, "values": {"formation_energy_eV_per_atom": -0.685, "energy_above_hull_meV_per_atom": 4, "cohesive_energy_eV_per_atom": 7.05, "band_gap_eV": 0.0, "states_at_fermi_level_per_eV_per_atom": 0.31, "unenhanced_sommerfeld_coefficient_mJ_per_K2_per_mol_of_atoms": 0.73, "density_g_per_cm3": 12.15, "volume_Å3_per_atom": 12.71, "magnetic_order": "antiferromagnetic", "kind_of_order_is_decided_in_this_method": true, "net_moment_μB_per_formula_unit": 0.0, "formation_energy_with_spin_orbit_eV_per_atom": -0.678, "band_gap_with_spin_orbit_eV": 0.0, "states_at_fermi_level_with_spin_orbit_per_eV_per_atom": 0.37, "dimensions_of_bonding": 3, "is_polar": false, "nearest_neighbours_Å": {"B–C": 1.52, "Ir–B": 2.2, "Ce–C": 2.72}, "neighbours": {"Ce": "4 C at 2.72 Å, 10 B (8 at 3.11 and 2 at 3.65 Å), 8 Ir at 3.22 Å and 4 Ce at 3.84 Å", "Ir": "4 B at 2.20 Å, 4 Ir at 2.72 Å and 4 Ce at 3.22 Å [IrB₄ tetrahedron, angles 104 to 122°]", "B": "1 C at 1.52 Å and 4 Ir at 2.20 Å", "C": "2 B at 1.52 Å (180° apart) and 4 Ce at 2.72 Å"}, "lowest_mixture_of_other_formulas": [{"formula": "CeIr2B2", "space_group": "Fddd", "share_of_atoms": 0.833, "formation_energy_eV_per_atom": -0.826, "structure_is_from": "the Materials Project"}, {"formula": "C", "share_of_atoms": 0.167}], "energy_above_that_mixture_meV_per_atom": 4}, "measured": ["Measured at an unlisted temperature: a = 3.849 Å and c = 10.357 Å (Mazumdar et al., Journal of Alloys and Compounds 339, 18, 2002; COD 1531791). The relaxed volume is 0.6% smaller. In the measured cell, the relaxed fractional coordinates put every atom within 0.02 Å of its measured place.", "Measured: volume 12.79 Å³/atom (diffraction)."], "notes_on_the_results": {"notes": ["The formation energy is relative to fcc Ce, fcc Ir, α-rhombohedral B and graphite.", "The relaxed crystal is itself among the listed phases, one from the Materials Project, and the Materials Project or the COD lists a sample in its space group.", "DFT often gives a metal weak moments that the real one lacks, so this one's may not be real."]}, "run_times": {"relaxation_and_ground_state": ["r²SCAN single point, 6 runs: from 9 s (6 atoms, 576 k-points, light settings) to 97 s (12 atoms, 288 k-points, spin-polarised, light settings) on 4 vCPUs (AMD EPYC), summing to 3.8 min.", "r²SCAN single point, 3 runs (12 atoms, spin-polarised): from 18 s (288 k-points, light settings) to 45 s (600 k-points) on 16 vCPUs (AMD EPYC), summing to 85 s.", "r²SCAN relaxation (6 atoms, 512 k-points, spin-polarised, 6 steps): 36 s on 16 vCPUs (AMD EPYC).", "r²SCAN single point with band energies (12 atoms, 600 k-points, bands at 254 k-points, spin-polarised): 58 s on 16 vCPUs (AMD EPYC).", "r²SCAN single point with density of states (12 atoms, 162 k-points, 1,296-point k-mesh for the density of states, spin-polarised): 23 s on 16 vCPUs (AMD EPYC).", "r²SCAN+SOC single point with density of states (12 atoms, 162 k-points, 1,296-point k-mesh for the density of states): 3.1 min on 16 vCPUs (AMD EPYC).", "Together these used 2.0 vCPU-hours."]}}